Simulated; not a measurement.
{"material": "amorphous SiO₂/largely crystalline HfO₂ with an oxide layer of B, at 3.6×10¹⁴ cations/cm²", "family": "thinner and thicker dipole layers between amorphous silica and largely crystalline hafnia", "design": {"dopant": "B", "codopant": null, "share": 50, "cations": 4}, "added_cations_1e14_per_cm2": {"B": 3.63}, "method": "Learned potentials made this structure. NEP89 quenched the two films, and PET-MAD relaxed them, and then, with every mass set to 25 u, melted the middle of the stack at 5000 K, held it at 3200 K for 4.5 ps, cooled it to 1400 K in 9 ps and then to 100 K, and relaxed it. r²SCAN at 500 eV (PAW, Γ point, dipole correction) then relaxed it for up to 12 steps, towards 0.12 eV/Å. Atoms tagged 0 stayed where the potentials put them, and those tagged 2 moved as one body. The undoped stacks' and crystalline oxides' values were calculated beforehand in the DFT code, with the same PAW files. A threshold shift is the vacuum step of a blank, which is the same stack with a layer of HfO₂, less this stack's. The blank's layer has as many cations as this one. What HSE06 adds to the blank is taken from a blank with eight. No cell was tested for whether bonds still join the silica to the hafnia.", "check_against_measurements": "At this dose the method failed its check. With La, Al and Y, mean shifts from the blank were 0.165 V off, where predicting no shift gives 0.166, though the three came out in the measured order. From the stack with no layer, which wasn't the check's zero, they were 0.05 V off. The measured values were interpolated or scaled from other doses, and the other elements and quantities are unchecked at this one. No measured shift was compared for B.", "limits": "There is no silicon channel, gate metal or fixed charge, and the layer was put at the interface by hand. The potentials have no explicit long-range electrostatics. PET-MAD's energies favour large dipoles more than r²SCAN's do, so it probably exaggerates differences between layers. The slab's free faces can set its gap. The melt's height is fixed by an assumed volume for each oxide, which the added thickness mostly repeats.", "note": "This is one small glass. Its step scatters from glass to glass by 0.6 to 1.2 V, depending on the layer, so only the mean of many is a prediction. A state's shares are as the DFT code divides it among the atoms, and another division would give other shares.", "zero_of_the_shifts": "The blank only adds HfO₂ to HfO₂, which should shift nothing, yet its vacuum step lies 0.21 ± 0.05 V from that of the stack with no layer, for an unknown cause. So the zero of these shifts is unsure by about that much, and those from the blank were mostly more negative than the measured ones. This layer's mean shift is negative from the blank and positive from the stack with no layer, so the calculation doesn't show which way it moves a threshold.", "threshold_shift_of_all_cells_V": {"mean": -0.098, "standard_error": 0.08, "cells": 127, "mean_from_the_stack_with_no_layer": 0.111}, "r2SCAN": {"vacuum_step_hafnia_less_silica_eV": -1.913, "slab_gap_eV": 4.414, "highest_filled_state_shares": {"O": 0.96, "Si": 0.04, "Hf": 0.01, "B": 0.0}, "lowest_empty_state_shares": {"O": 0.39, "Si": 0.0, "Hf": 0.6, "B": 0.01}, "threshold_shift_V": 0.047, "largest_force_left_eV_per_angstrom": 0.117, "dopants": {"B": {"effective_coordination_number": 2.91, "oxygen_bond_angstrom": 1.368, "share_of_its_oxygens_on_Si": 0.25, "share_of_its_oxygens_on_Hf": 0.75}}, "Si_O_Si_bridges": 41, "oxygens_on_one_Si": 14, "O_O_bonds": 0}, "structure_from_the_learned_potentials": {"cell_angstrom": [10.5, 10.5, 28.0], "elements": "O Si O O Si Si O O O O O Si O Si O Si O O Si O O O O Si Si O Si O Si O Si O O O Si Si O O Si O O O Si O Si O Si Si Si O O O Si Si O O O Si O O O O O O O Si O O O O O O O O O Hf Hf O O O O O O O O Hf O O O O O O O Hf O O O O O O Hf Hf O O O O Hf O Hf Hf O O O Hf Hf O O O O Hf O O O Hf O Hf O O O Hf Hf Hf O Hf O Hf O Hf Hf Hf Hf O O Hf O O O B B B O O B O", "tags": "1000001100100110001011011011110010101011100100010011000011100010000010102122111222221221122212122111122111111221111212211121222222222211112211111111111111", "positions_angstrom": [[8.961, 9.405, 9.921], [5.124, 1.172, 6.492], [5.323, 3.706, 8.83], [8.865, 1.651, 6.195], [7.66, 2.62, 6.714], [10.136, 1.412, 7.165], [7.627, 4.315, 12.075], [3.662, 0.288, 10.755], [8.237, 4.099, 6.462], [4.528, 6.225, 8.836], [1.33, 9.508, 10.31], [8.641, 9.618, 8.322], [7.549, 8.554, 5.47], [9.569, 2.539, 14.932], [2.304, 3.688, 12.482], [0.167, 6.698, 8.856], [8.772, 8.165, 7.62], [3.753, 8.69, 9.297], [2.76, 9.942, 9.685], [9.89, 0.076, 8.044], [0.459, 4.316, 10.495], [5.089, 0.764, 12.911], [0.75, 8.021, 8.06], [7.719, 7.197, 13.784], [10.346, 8.901, 10.703], [2.434, 0.303, 8.356], [6.314, 8.29, 11.383], [7.56, 7.956, 12.348], [1.93, 3.659, 10.918], [3.207, 4.267, 10.146], [5.025, 7.752, 8.881], [9.002, 6.321, 5.652], [5.865, 1.826, 10.563], [10.246, 2.674, 8.194], [8.567, 2.966, 12.222], [6.013, 2.256, 9.027], [0.082, 3.192, 16.025], [3.163, 4.462, 7.433], [10.458, 2.872, 9.836], [0.496, 8.174, 18.708], [6.193, 9.858, 11.1], [3.552, 1.296, 6.112], [1.809, 5.321, 7.131], [10.207, 9.254, 12.267], [9.44, 5.14, 6.68], [1.423, 5.681, 8.684], [2.34, 0.419, 6.746], [10.316, 7.222, 15.146], [8.935, 7.883, 6.012], [7.305, 10.165, 7.598], [2.146, 10.419, 14.139], [8.226, 2.329, 18.494], [4.047, 4.688, 8.825], [1.264, 8.144, 6.511], [5.156, 1.198, 8.13], [0.493, 4.634, 6.41], [6.308, 7.7, 9.881], [5.162, 0.56, 11.312], [9.176, 2.514, 10.775], [9.471, 5.82, 8.158], [0.996, 1.225, 6.34], [10.416, 8.448, 5.607], [9.25, 6.74, 14.014], [2.024, 6.709, 6.264], [6.22, 2.295, 6.002], [6.49, 9.203, 6.549], [7.465, 2.416, 8.318], [5.609, 8.139, 7.405], [10.376, 7.291, 10.329], [2.268, 9.375, 6.224], [1.396, 2.186, 10.322], [5.518, 10.246, 5.815], [4.287, 4.924, 22.48], [2.877, 4.743, 18.264], [6.771, 10.173, 20.712], [8.246, 3.173, 22.099], [9.75, 6.626, 18.291], [4.112, 8.392, 14.204], [7.143, 8.03, 15.041], [1.521, 3.17, 20.713], [4.289, 8.422, 22.476], [6.768, 3.174, 20.716], [9.494, 3.182, 20.512], [4.289, 1.423, 22.476], [1.325, 7.364, 14.542], [5.656, 4.924, 21.006], [4.246, 10.175, 20.519], [2.723, 2.222, 17.765], [5.606, 3.921, 13.319], [1.521, 6.67, 20.715], [1.847, 1.418, 22.526], [9.541, 1.425, 22.465], [6.072, 0.612, 15.38], [0.408, 4.92, 20.998], [2.312, 7.263, 17.388], [7.101, 8.424, 22.527], [1.846, 4.918, 22.528], [0.126, 4.873, 18.833], [5.251, 8.236, 18.809], [6.766, 5.883, 13.67], [0.295, 9.883, 14.042], [0.411, 8.419, 20.996], [4.243, 6.675, 20.521], [5.389, 4.98, 18.886], [0.099, 2.101, 18.788], [5.622, 2.968, 16.799], [3.563, 4.029, 13.934], [2.752, 4.899, 15.511], [4.001, 0.092, 14.659], [0.411, 1.419, 20.995], [7.102, 1.422, 22.526], [3.953, 9.906, 16.486], [7.628, 1.776, 12.761], [6.894, 1.518, 17.142], [1.226, 3.492, 17.632], [1.847, 8.421, 22.527], [6.564, 10.017, 17.584], [6.77, 6.673, 20.717], [1.524, 10.171, 20.71], [3.058, 6.875, 15.419], [3.917, 6.174, 13.609], [4.035, 2.23, 14.622], [9.54, 4.925, 22.472], [4.357, 3.224, 18.319], [9.541, 8.422, 22.467], [8.247, 6.671, 22.1], [4.241, 3.178, 20.521], [9.494, 6.674, 20.511], [7.099, 4.923, 22.53], [2.992, 3.169, 22.105], [8.248, 10.172, 22.097], [5.658, 1.422, 21.005], [9.497, 10.174, 20.511], [2.994, 10.169, 22.103], [4.853, 6.872, 16.629], [6.538, 8.111, 16.922], [5.362, 1.415, 18.833], [4.057, 6.409, 18.459], [2.993, 6.669, 22.105], [5.659, 8.424, 21.004], [4.445, 10.063, 18.364], [4.976, 7.666, 12.07], [2.63, 9.204, 18.655], [6.27, 2.08, 14.137], [10.268, 6.261, 16.434], [9.978, 1.017, 14.62], [7.918, 7.149, 17.872], [6.686, 4.741, 12.97], [9.355, 2.557, 19.138], [4.376, 7.43, 13.251], [7.982, 2.466, 15.478], [9.59, 3.303, 13.466], [1.804, 8.278, 18.205], [9.995, 8.777, 15.491]]}, "structure_after_r2SCAN": {"cell_angstrom": [10.5, 10.5, 28.0], "elements": "O Si O O Si Si O O O O O Si O Si O Si O O Si O O O O Si Si O Si O Si O Si O O O Si Si O O Si O O O Si O Si O Si Si Si O O O Si Si O O O Si O O O O O O O Si O O O O O O O O O Hf Hf O O O O O O O O Hf O O O O O O O Hf O O O O O O Hf Hf O O O O Hf O Hf Hf O O O Hf Hf O O O O Hf O O O Hf O Hf O O O Hf Hf Hf O Hf O Hf O Hf Hf Hf Hf O O Hf O O O B B B O O B O", "tags": "1000001100100110001011011011110010101011100100010011000011100010000010102122111222221221122212122111122111111221111212211121222222222211112211111111111111", "positions_angstrom": [[8.95, 9.402, 9.919], [5.124, 1.172, 6.492], [5.323, 3.706, 8.83], [8.865, 1.651, 6.195], [7.66, 2.62, 6.714], [10.136, 1.412, 7.165], [7.565, 4.213, 11.975], [3.613, 0.295, 10.732], [8.237, 4.099, 6.462], [4.528, 6.225, 8.836], [1.315, 9.482, 10.308], [8.641, 9.618, 8.322], [7.549, 8.554, 5.47], [9.367, 2.404, 14.893], [2.21, 3.671, 12.436], [0.167, 6.698, 8.856], [8.772, 8.165, 7.62], [3.753, 8.69, 9.297], [2.735, 9.924, 9.672], [9.89, 0.076, 8.044], [0.406, 4.296, 10.457], [5.02, 0.618, 12.867], [0.75, 8.021, 8.06], [7.597, 7.144, 13.697], [10.327, 8.882, 10.692], [2.434, 0.303, 8.356], [6.281, 8.316, 11.328], [7.497, 8.021, 12.332], [1.886, 3.653, 10.866], [3.187, 4.268, 10.139], [5.025, 7.752, 8.881], [9.002, 6.321, 5.652], [5.81, 1.843, 10.566], [10.246, 2.674, 8.194], [8.48, 2.857, 12.171], [6.013, 2.256, 9.027], [-0.127, 3.05, 15.99], [3.163, 4.462, 7.433], [10.432, 2.837, 9.829], [0.25, 7.906, 18.602], [6.163, 9.867, 10.956], [3.552, 1.296, 6.112], [1.809, 5.321, 7.131], [10.166, 9.199, 12.256], [9.44, 5.14, 6.68], [1.423, 5.681, 8.684], [2.34, 0.419, 6.746], [10.152, 7.111, 15.091], [8.935, 7.883, 6.012], [7.305, 10.165, 7.598], [1.966, 10.398, 14.158], [7.979, 2.167, 18.386], [4.047, 4.688, 8.825], [1.264, 8.144, 6.511], [5.156, 1.198, 8.13], [0.493, 4.634, 6.41], [6.322, 7.665, 9.858], [5.119, 0.538, 11.257], [9.159, 2.422, 10.754], [9.471, 5.82, 8.158], [0.996, 1.225, 6.34], [10.416, 8.448, 5.607], [9.112, 6.65, 13.928], [2.024, 6.709, 6.264], [6.22, 2.295, 6.002], [6.49, 9.203, 6.549], [7.465, 2.416, 8.318], [5.609, 8.139, 7.405], [10.361, 7.276, 10.327], [2.268, 9.375, 6.224], [1.379, 2.171, 10.293], [5.518, 10.246, 5.815], [3.998, 4.685, 22.382], [2.606, 4.52, 18.166], [6.483, 9.934, 20.614], [7.958, 2.935, 22.001], [9.489, 6.371, 18.18], [3.943, 8.354, 14.091], [6.974, 7.889, 14.984], [1.233, 2.931, 20.616], [4.001, 8.183, 22.379], [6.48, 2.936, 20.619], [9.205, 2.943, 20.414], [4.001, 1.184, 22.379], [1.151, 7.292, 14.469], [5.368, 4.685, 20.909], [3.958, 9.936, 20.422], [2.48, 1.968, 17.688], [5.563, 3.831, 13.259], [1.233, 6.431, 20.618], [1.558, 1.179, 22.429], [9.253, 1.186, 22.368], [5.868, 0.492, 15.327], [0.12, 4.682, 20.901], [2.049, 7.015, 17.229], [6.812, 8.186, 22.43], [1.558, 4.679, 22.431], [-0.162, 4.618, 18.75], [5.032, 8.005, 18.733], [6.65, 5.848, 13.46], [0.148, 9.776, 14.059], [0.123, 8.18, 20.898], [3.954, 6.437, 20.423], [5.103, 4.776, 18.789], [-0.165, 1.845, 18.721], [5.396, 2.794, 16.738], [3.513, 3.986, 13.826], [2.692, 4.842, 15.383], [3.837, 0.012, 14.595], [0.123, 1.181, 20.898], [6.814, 1.184, 22.429], [3.704, 9.717, 16.404], [7.517, 1.683, 12.699], [6.643, 1.324, 17.078], [0.99, 3.252, 17.602], [1.558, 8.182, 22.429], [6.305, 9.81, 17.516], [6.482, 6.434, 20.619], [1.236, 9.932, 20.613], [2.912, 6.81, 15.28], [3.825, 6.142, 13.444], [3.926, 2.162, 14.492], [9.251, 4.687, 22.375], [4.1, 3.006, 18.224], [9.253, 8.183, 22.37], [7.959, 6.433, 22.002], [3.953, 2.94, 20.424], [9.206, 6.435, 20.414], [6.811, 4.684, 22.432], [2.704, 2.93, 22.008], [7.959, 9.933, 21.999], [5.37, 1.184, 20.907], [9.209, 9.935, 20.414], [2.705, 9.93, 22.005], [4.643, 6.715, 16.548], [6.321, 7.918, 16.849], [5.106, 1.198, 18.74], [3.792, 6.215, 18.353], [2.705, 6.43, 22.008], [5.371, 8.185, 20.907], [4.203, 9.827, 18.274], [4.916, 7.727, 11.996], [2.445, 8.822, 18.633], [6.139, 1.964, 14.068], [10.063, 6.096, 16.336], [9.753, 0.874, 14.605], [7.669, 6.922, 17.786], [6.618, 4.654, 12.848], [9.101, 2.349, 19.05], [4.269, 7.414, 13.133], [7.781, 2.352, 15.424], [9.457, 3.19, 13.449], [1.558, 7.983, 18.104], [9.826, 8.649, 15.498]]}, "run_times": ["melt and quench of 2 cells with the learned potential PET-MAD, 64 runs (154 atoms): 2,157 to 5,452 s each on 4 vCPUs (AMD EPYC, Intel Xeon).", "r²SCAN relaxation, 128 runs (154 atoms): 102 to 802 s each on 16 vCPUs (AMD EPYC, Intel Xeon).", "HSE06 single point, 4 runs (154 atoms): 323 to 417 s each on 16 vCPUs (AMD EPYC)."]}